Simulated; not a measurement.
{"formula": "HfPt", "space_group": "Cmcm", "property": "relaxed structure and ground state", "method": {"name": "r²SCANh", "program": "dft", "in_general": "The crystal is relaxed with density functional theory in a plane-wave PAW code, using r²SCANh, a hybrid of r²SCAN with a tenth of exact exchange, with spin. DFT starts from a learned potential's guess (PET-MAD or PET-OMat) where that lies near the starting structure, and from the starting structure too where the guess goes far. A few collinear magnetic orders are tried wherever a moment survives, and the relaxation keeps the starting symmetry unless such an order lowers it. All this is at 0 K, for perfectly ordered crystals, without zero-point energy, spin–orbit coupling, a Hubbard U or long-range dispersion forces. Here r²SCAN relaxes each crystal first and searches its magnetic orders. r²SCANh then relaxes it again on a coarser k-mesh, and its energy is corrected to the usual mesh by the change that r²SCAN shows between the two. That leaves an error of about 2 meV per atom in an insulator, and up to 20 in a metal. Where both functionals give a crystal no moments and a gap of over 0.15 eV, and r²SCAN shows that the coarser mesh displaces its structure, that is corrected in the same way."}, "notes": ["r²SCANh began from r²SCAN's result, and ran on a coarser k-mesh. Its energy is corrected to the usual mesh by the change that r²SCAN shows between the two, which in a metal leaves it uncertain by 5 to 20 meV per atom."], "values": {"volume_Å3_per_atom": 18.56, "density_g_per_cm3": 16.71, "formation_energy_eV_per_atom": -1.282, "band_gap_eV": 0.0, "magnetic_order": "none"}, "structure": {"cell": {"a": 3.346, "b": 10.349, "c": 4.288}, "sites": [["Hf", "4c", 0, 0.1418, 0.25], ["Pt", "4c", 0, 0.4078, 0.25]], "relaxed_in": "r²SCANh", "starting_structure": "a calculated one from the Materials Project", "before_relaxation": {"space_group": "Cmcm", "cell": {"a": 3.37, "b": 10.32, "c": 4.263}, "sites": [["Hf", "4c", 0, 0.1423, 0.25], ["Pt", "4c", 0, 0.4069, 0.25]]}}, "notes_on_the_results": {"notes": ["Relaxed HfPt: space group Cmcm, 4 atoms in the primitive cell, 18.56 Å³ per atom, 16.71 g/cm³", "Neighbours: Hf has 7 Pt (1 at 2.75, 4 at 2.77 and 2 at 2.94 Å) and 6 Hf (2 at 3.35 and 4 at 3.52 Å). Pt has 7 Hf (1 at 2.75, 4 at 2.77 and 2 at 2.94 Å) and 2 Pt at 2.87 Å.", "Formation energy: −1.282 eV per atom, from hcp Hf (space group P6_3/mmc) and fcc Pt (space group Fm-3m, ferromagnetic in the lowest state that our search found in r²SCANh, unlike the real metal).", "Magnetism: no moments. No lower state with moments came from a search in r²SCAN, or from a start with high spins in r²SCANh.", "r²SCAN had relaxed the crystal to 18.66 Å³ per atom.", "Band gap (r²SCANh): none, so it is a metal."]}, "run_times": {"this_calculation": ["r²SCAN single point, 6 runs (4 atoms): from 9 s (144 k-points, spin-polarised) to 17 s (432 k-points, spin-polarised, light settings) on 4 vCPUs, summing to 73 s.", "r²SCAN relaxation (4 atoms, 540 k-points, 5 steps): 4 s on one H100 GPU.", "r²SCAN relaxation (4 atoms, 3,000 k-points, 5 steps): 12 s on 16 vCPUs (AMD EPYC).", "r²SCANh single point, 3 runs (4 atoms, 324 k-points): from 2.1 min to 4.6 min (spin-polarised) on 16 vCPUs (Intel Xeon), summing to 9.6 min.", "r²SCANh relaxation (4 atoms, 324 k-points, 6 steps): 6.5 min on 16 vCPUs (Intel Xeon).", "Together these used 4.4 vCPU-hours and 4 s of an H100."]}}